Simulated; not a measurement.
{"material": "amorphous SiO₂/largely crystalline HfO₂ with an oxide layer of 50% Ba and 50% Ga", "family": "dipole layers between amorphous silica and largely crystalline hafnia", "design": {"dopant": "Ga", "codopant": "Ba", "share": 50}, "added_cations_1e14_per_cm2": {"Ba": 3.63, "Ga": 3.63}, "method": "Learned potentials made this structure. NEP89 quenched the two films, and PET-MAD relaxed them, and then, with every mass set to 25 u, melted the middle of the stack at 5000 K, held it at 3200 K for 4.5 ps, cooled it to 1400 K in 9 ps and then to 100 K, and relaxed it. r²SCAN at 500 eV (PAW, Γ point, dipole correction) then relaxed it for up to 12 steps, towards 0.12 eV/Å. Atoms tagged 0 stayed where the potentials put them, and those tagged 2 moved as one body. The undoped stacks' and crystalline oxides' values were calculated beforehand in the DFT code, with the same PAW files. A threshold shift is the vacuum step of a blank, which is the same stack with a layer of HfO₂, less this stack's.", "check_against_measurements": "This method missed its check: for six elements, differences between mean shifts were 0.32 V off, where 0.25 was allowed and predicting no change gives 0.44. That supports a large change's direction, and not its size. The other quantities are unchecked. No measured shift was compared for Ba. No measured shift was compared for Ga.", "limits": "There is no silicon channel, gate metal or fixed charge, and the layer was put at the interface by hand. The potentials have no explicit long-range electrostatics. PET-MAD's energies favour large dipoles more than r²SCAN's do, so it probably exaggerates differences between layers. The slab's free faces can set its gap. The melt's height is fixed by an assumed volume for each oxide, which the added thickness mostly repeats.", "note": "This is one small glass. Its step scatters from glass to glass by 0.6 to 1.2 V, depending on the layer, so only the mean of many is a prediction. A state's shares are as the DFT code divides it among the atoms, and another division would give other shares.", "zero_of_the_shifts": "The blank only adds HfO₂ to HfO₂, which should shift nothing, yet its vacuum step lies 0.26 ± 0.05 V from that of the stack with no layer, for an unknown cause. So the zero of these shifts is unsure by about that much, and those from the blank were mostly more negative than the measured ones.", "threshold_shift_of_all_cells_V": {"mean": -0.695, "standard_error": 0.082, "cells": 128, "mean_from_the_stack_with_no_layer": -0.43}, "r2SCAN": {"vacuum_step_hafnia_less_silica_eV": -2.016, "slab_gap_eV": 3.966, "highest_filled_state_shares": {"O": 0.95, "Si": 0.04, "Hf": 0.0, "Ba": 0.02, "Ga": 0.0}, "lowest_empty_state_shares": {"O": 0.4, "Si": 0.0, "Hf": 0.59, "Ba": 0.01, "Ga": 0.0}, "threshold_shift_V": 0.602, "largest_force_left_eV_per_angstrom": 0.098, "dopants": {"Ba": {"effective_coordination_number": 5.35, "oxygen_bond_angstrom": 2.691, "share_of_its_oxygens_on_Si": 0.62, "share_of_its_oxygens_on_Hf": 0.48}, "Ga": {"effective_coordination_number": 4.12, "oxygen_bond_angstrom": 1.867, "share_of_its_oxygens_on_Si": 0.54, "share_of_its_oxygens_on_Hf": 0.31}}, "Si_O_Si_bridges": 41, "oxygens_on_one_Si": 15, "O_O_bonds": 0}, "structure_from_the_learned_potentials": {"cell_angstrom": [10.5, 10.5, 29.0], "elements": "O O O O O Si Si O Si Si Si O Si Si O O O Si O Si Si O O Si Si Si O O O O O Si O O O O O O O O Si O O O Si O O O O O O O O Si O O O Si Si O Si Si Si O Si O Si O O O O O Hf O O O Hf O Hf O O O O O O O Hf O O O Hf Hf O O O O Hf O O O O O O Hf Hf O Hf O Hf O O Hf O O Hf Hf O O Hf O Hf O Hf O Hf O Hf O O Hf O Hf O O Hf O O O O O O O Hf Hf O O Ba Ba O O O Ga Ga Ba O Ga O O Ba O O Ga", "tags": "101011000000111100101101001100010011001110100001010111001011010010110110211222221212112212212221212111111112222111222112211211122212121221211211111111111111111111", "positions_angstrom": [[9.347, 7.241, 10.316], [6.463, 9.793, 5.233], [7.467, 7.485, 12.015], [7.145, 3.904, 5.614], [5.851, 7.659, 14.432], [9.188, 0.829, 8.9], [5.062, 9.721, 6.071], [4.737, 3.018, 6.157], [2.286, 0.317, 6.151], [1.471, 7.931, 7.42], [6.609, 5.971, 8.506], [3.157, 4.156, 7.887], [2.97, 6.781, 11.26], [0.737, 3.81, 15.482], [1.028, 8.168, 8.996], [4.071, 6.006, 12.064], [5.326, 6.929, 8.132], [5.747, 4.28, 6.349], [3.534, 8.27, 10.732], [3.699, 2.698, 7.347], [10.279, 8.527, 9.987], [5.239, 2.58, 11.194], [3.79, 0.089, 5.515], [5.158, 9.115, 14.345], [8.681, 3.822, 6.182], [6.807, 9.943, 8.5], [9.473, 9.866, 9.517], [0.366, 9.186, 13.937], [4.597, 8.189, 5.961], [6.177, 4.528, 7.9], [0.676, 4.201, 8.526], [4.144, 2.049, 10.157], [8.748, 3.639, 7.802], [8.982, 10.395, 5.294], [1.88, 3.396, 14.438], [6.898, 5.95, 10.066], [1.889, 9.407, 6.862], [8.011, 6.479, 7.786], [9.643, 2.183, 9.74], [7.562, 0.896, 8.802], [2.215, 4.34, 9.223], [4.516, 2.015, 8.566], [6.08, 10.304, 15.056], [9.978, 0.842, 7.51], [9.97, 1.032, 5.894], [5.452, 10.163, 7.61], [8.366, 7.775, 5.471], [2.768, 3.088, 10.22], [2.732, 6.909, 7.167], [0.32, 9.153, 11.366], [0.962, 0.732, 5.287], [1.75, 7.252, 12.314], [3.781, 0.489, 10.632], [1.231, 8.773, 12.616], [9.45, 2.54, 5.535], [2.49, 1.681, 7.024], [2.51, 9.818, 12.599], [7.912, 9.303, 5.812], [3.762, 9.658, 11.553], [6.494, 9.29, 9.924], [9.066, 6.73, 6.526], [8.246, 6.165, 11.003], [4.341, 6.862, 6.822], [4.889, 5.607, 5.917], [7.269, 0.519, 15.932], [9.337, 5.275, 5.844], [9.696, 3.758, 9.107], [8.058, 10.226, 12.696], [0.046, 7.358, 6.856], [2.371, 5.751, 10.054], [9.1, 4.67, 10.282], [7.828, 9.237, 7.446], [9.576, 9.393, 22.227], [1.061, 4.485, 18.902], [6.762, 5.035, 14.83], [0.189, 0.643, 21.948], [6.908, 7.642, 23.318], [5.756, 2.393, 23.757], [4.317, 2.391, 22.238], [2.948, 9.384, 23.7], [8.556, 5.899, 16.824], [0.504, 5.893, 23.763], [1.486, 0.3, 17.98], [5.757, 5.896, 23.757], [7.455, 2.063, 15.519], [9.304, 2.414, 20.125], [6.908, 4.144, 23.323], [2.947, 5.888, 23.711], [1.215, 7.417, 18.482], [0.19, 4.141, 21.951], [9.573, 2.393, 22.23], [2.871, 7.723, 19.61], [2.911, 0.641, 21.752], [5.436, 4.141, 21.941], [2.948, 2.383, 23.716], [4.173, 9.422, 20.077], [9.575, 5.893, 22.226], [3.934, 3.769, 17.961], [0.504, 2.39, 23.767], [9.312, 5.929, 19.892], [6.811, 2.326, 19.733], [9.325, 7.962, 17.939], [4.024, 8.001, 18.005], [5.334, 2.386, 18.347], [10.404, 5.846, 17.908], [5.136, 9.516, 12.572], [0.207, 9.358, 18.664], [5.438, 7.639, 21.932], [4.319, 5.889, 22.237], [2.914, 7.629, 21.752], [8.195, 2.397, 23.695], [7.897, 7.544, 19.556], [6.831, 9.416, 19.735], [3.639, 5.877, 20.016], [1.656, 7.638, 23.336], [1.655, 4.138, 23.343], [8.164, 4.143, 21.738], [1.63, 9.394, 20.076], [8.023, 4.021, 16.003], [8.164, 0.647, 21.738], [6.905, 0.644, 23.321], [6.787, 5.913, 19.549], [2.789, 0.565, 19.597], [8.195, 9.394, 23.688], [2.827, 4.021, 19.622], [4.162, 2.337, 20.088], [8.034, 0.654, 19.643], [2.912, 4.131, 21.759], [0.505, 9.391, 23.764], [4.321, 9.389, 22.229], [9.496, 0.618, 18.28], [1.657, 0.639, 23.339], [1.657, 2.226, 19.802], [0.192, 7.644, 21.942], [7.887, 4.184, 19.501], [5.756, 9.393, 23.75], [8.196, 5.897, 23.69], [0.813, 2.598, 16.616], [8.166, 7.641, 21.735], [9.336, 9.372, 20.147], [6.657, 3.828, 17.674], [5.434, 0.643, 21.936], [0.162, 2.354, 18.464], [5.394, 9.425, 18.309], [8.545, 7.602, 14.62], [6.753, 0.557, 17.558], [3.881, 3.901, 13.038], [2.028, 0.525, 15.33], [9.686, 3.773, 14.937], [6.736, 8.022, 17.539], [8.112, 5.3, 12.426], [8.197, 7.713, 16.418], [6.952, 9.183, 11.668], [5.085, 5.967, 16.867], [9.238, 3.838, 17.962], [7.24, 6.509, 13.678], [8.574, 10.035, 15.726], [3.738, 9.25, 15.003], [7.806, 2.773, 11.938], [4.232, 0.644, 18.057], [0.884, 5.245, 16.279], [8.986, 9.317, 14.0]]}, "structure_after_r2SCAN": {"cell_angstrom": [10.5, 10.5, 29.0], "elements": "O O O O O Si Si O Si Si Si O Si Si O O O Si O Si Si O O Si Si Si O O O O O Si O O O O O O O O Si O O O Si O O O O O O O O Si O O O Si Si O Si Si Si O Si O Si O O O O O Hf O O O Hf O Hf O O O O O O O Hf O O O Hf Hf O O O O Hf O O O O O O Hf Hf O Hf O Hf O O Hf O O Hf Hf O O Hf O Hf O Hf O Hf O Hf O O Hf O Hf O O Hf O O O O O O O Hf Hf O O Ba Ba O O O Ga Ga Ba O Ga O O Ba O O Ga", "tags": "101011000000111100101101001100010011001110100001010111001011010010110110211222221212112212212221212111111112222111222112211211122212121221211211111111111111111111", "positions_angstrom": [[9.364, 7.161, 10.156], [6.463, 9.793, 5.233], [7.527, 7.417, 11.858], [7.145, 3.904, 5.614], [5.888, 7.44, 14.257], [9.222, 0.793, 8.914], [5.062, 9.721, 6.071], [4.737, 3.018, 6.157], [2.286, 0.317, 6.151], [1.471, 7.931, 7.42], [6.609, 5.971, 8.506], [3.157, 4.156, 7.887], [3.078, 6.693, 11.18], [0.67, 3.574, 14.971], [1.073, 8.164, 8.997], [4.258, 5.966, 11.916], [5.326, 6.929, 8.132], [5.747, 4.28, 6.349], [3.548, 8.184, 10.587], [3.699, 2.698, 7.347], [10.298, 8.458, 9.958], [5.21, 2.515, 11.2], [3.79, 0.089, 5.515], [5.142, 8.87, 14.134], [8.681, 3.822, 6.182], [6.807, 9.943, 8.5], [9.545, 9.848, 9.548], [0.485, 9.038, 13.918], [4.597, 8.189, 5.961], [6.177, 4.528, 7.9], [0.676, 4.201, 8.526], [4.122, 2.009, 10.143], [8.748, 3.639, 7.802], [8.982, 10.395, 5.294], [1.847, 3.178, 13.963], [6.909, 5.851, 10.047], [1.889, 9.407, 6.862], [8.011, 6.479, 7.786], [9.69, 2.154, 9.728], [7.593, 0.862, 8.86], [2.213, 4.291, 9.214], [4.516, 2.015, 8.566], [6.033, 10.07, 14.856], [9.978, 0.842, 7.51], [9.97, 1.032, 5.894], [5.452, 10.163, 7.61], [8.366, 7.775, 5.471], [2.742, 3.023, 10.191], [2.732, 6.909, 7.167], [0.274, 8.916, 11.423], [0.962, 0.732, 5.287], [1.914, 7.125, 12.309], [3.811, 0.42, 10.546], [1.325, 8.609, 12.586], [9.45, 2.54, 5.535], [2.49, 1.681, 7.024], [2.535, 9.724, 12.447], [7.912, 9.303, 5.812], [3.791, 9.56, 11.404], [6.444, 9.243, 9.876], [9.066, 6.73, 6.526], [8.311, 6.08, 10.887], [4.341, 6.862, 6.822], [4.889, 5.607, 5.917], [7.282, 0.316, 15.588], [9.337, 5.275, 5.844], [9.721, 3.714, 9.078], [8.137, 10.142, 12.548], [0.046, 7.358, 6.856], [2.392, 5.69, 10.037], [9.136, 4.628, 10.237], [7.828, 9.237, 7.446], [9.593, 9.129, 21.737], [1.081, 4.229, 18.391], [6.681, 4.771, 14.468], [0.206, 0.379, 21.458], [6.924, 7.378, 22.828], [5.773, 2.129, 23.268], [4.334, 2.127, 21.748], [2.965, 9.12, 23.21], [8.502, 5.656, 16.412], [0.521, 5.629, 23.273], [1.491, 0.102, 17.516], [5.774, 5.632, 23.268], [7.401, 1.843, 15.109], [9.324, 2.177, 19.641], [6.925, 3.879, 22.833], [2.964, 5.623, 23.221], [1.231, 7.153, 18.0], [0.206, 3.877, 21.461], [9.59, 2.129, 21.74], [2.869, 7.461, 19.125], [2.928, 0.377, 21.262], [5.453, 3.877, 21.452], [2.965, 2.119, 23.226], [4.181, 9.176, 19.597], [9.592, 5.629, 21.736], [3.923, 3.456, 17.455], [0.521, 2.126, 23.277], [9.326, 5.66, 19.422], [6.819, 2.086, 19.324], [9.352, 7.696, 17.503], [4.037, 7.752, 17.559], [5.364, 2.124, 17.912], [10.405, 5.602, 17.436], [5.15, 9.353, 12.434], [0.225, 9.118, 18.17], [5.455, 7.375, 21.442], [4.336, 5.625, 21.747], [2.931, 7.365, 21.262], [8.212, 2.132, 23.205], [7.901, 7.303, 19.099], [6.83, 9.178, 19.293], [3.654, 5.612, 19.51], [1.673, 7.374, 22.847], [1.672, 3.874, 22.853], [8.181, 3.879, 21.248], [1.64, 9.147, 19.576], [8.006, 3.79, 15.6], [8.181, 0.383, 21.248], [6.922, 0.379, 22.831], [6.798, 5.665, 19.107], [2.797, 0.322, 19.113], [8.212, 9.129, 23.198], [2.834, 3.762, 19.123], [4.177, 2.086, 19.612], [8.038, 0.405, 19.166], [2.929, 3.866, 21.269], [0.522, 9.126, 23.275], [4.338, 9.125, 21.739], [9.516, 0.373, 17.831], [1.674, 0.375, 22.849], [1.675, 1.984, 19.332], [0.209, 7.379, 21.453], [7.903, 3.933, 19.05], [5.773, 9.129, 23.261], [8.213, 5.633, 23.2], [0.753, 2.376, 16.122], [8.183, 7.377, 21.246], [9.358, 9.107, 19.658], [6.662, 3.582, 17.265], [5.451, 0.379, 21.446], [0.177, 2.108, 17.989], [5.387, 9.181, 17.852], [8.624, 7.44, 14.295], [6.801, 0.385, 17.217], [4.084, 3.908, 13.024], [2.213, 0.468, 14.976], [9.614, 3.498, 14.43], [6.756, 7.782, 17.161], [8.208, 5.232, 12.315], [8.196, 7.491, 16.039], [7.001, 9.105, 11.566], [5.123, 5.707, 16.541], [9.234, 3.583, 17.489], [7.243, 6.368, 13.44], [8.58, 9.851, 15.44], [3.727, 8.948, 14.794], [7.902, 2.699, 11.902], [4.242, 0.399, 17.572], [0.786, 5.011, 15.764], [9.115, 9.165, 13.753]]}, "run_times": ["melt and quench of 2 cells with the learned potential PET-MAD, 64 runs (162 atoms): 2,363 to 5,085 s each on 4 vCPUs (AMD EPYC, Intel Xeon).", "r²SCAN relaxation, 128 runs (162 atoms): 105 to 721 s each on 16 vCPUs (AMD EPYC, Intel Xeon).", "HSE06 single point, 4 runs (162 atoms): 420 to 1,134 s each on 16 vCPUs (AMD EPYC, Intel Xeon)."]}